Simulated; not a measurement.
{"formula": "C4H10Cu2I2N2", "space_group": "C2/c", "property": "band gap under pressure", "method": {"name": "r²SCAN+rVV10, from cells of slightly less and more volume with the shape and atoms relaxed, at 0 K", "program": "dft", "known_error": "In our tests of r²SCAN on nine mostly stiff crystals without moments, the gap's dE/d ln V was on average 1.0 eV from the measured one and its dE/dP 7 meV per GPa, though a soft crystal's error per GPa can be many times that."}, "notes": ["The slopes leave out spin–orbit coupling, which can change them.", "The remaining notes are on the crystal's structure and ground state.", "r²SCAN binds monovalent Cu in halides too weakly against divalent Cu and the metal, by 0.3 to 0.5 eV for each Cu atom in our tests against measurement. So it makes the real CuCl, CuBr and CuI unstable, and halides with less Cu too stable.", "r²SCAN+rVV10 puts Cu's and Ag's filled d levels too high, so such a compound's gap is typically 0.6 to 1.1 eV too narrow, and can close."], "caution": "Some of these results are doubtful; see the notes after them.", "values": {"gap_slope_with_pressure_meV_per_GPa": -4.9, "gap_slope_with_log_volume_eV": 0.07, "least_direct_gap_slope_with_log_volume_eV": 0.07, "hydrostatic_bulk_modulus_GPa": 13.9}, "structure": {"cell": {"a": 8.979, "b": 15.137, "c": 6.935, "beta": 104.13}, "sites": [["N", "8f", 0.1661, 0.1661, 0.4924], ["H", "8f", -0.0224, 0.248, 0.4941], ["H", "8f", 0.1202, 0.3914, 0.5018], ["H", "8f", 0.1331, 0.2559, 0.7051], ["H", "8f", 0.1292, 0.3283, 0.291], ["H", "8f", 0.133, 0.1563, 0.3421], ["Cu", "8f", 0.078, 0.0588, 0.6179], ["C", "8f", 0.1029, 0.2507, 0.5426], ["C", "8f", 0.1646, 0.3303, 0.4535], ["I", "8f", 0.2192, 0.0786, 1.0023]], "relaxed_in": "r²SCAN+rVV10", "starting_structure": "a measured one from the Crystallography Open Database"}, "ground_state": {"method": "r²SCAN+rVV10", "program": "dft", "energy_above_hull_meV_per_atom": 152, "band_gap_eV": 2.52, "band_gap_with_spin_orbit_eV": 2.52, "magnetic_order": "none"}, "notes_on_the_results": {"notes": ["With 2% less and more volume (steps of 0.02 in ln V), and the shape and atoms relaxed, the pressure changes by +0.30 and −0.25 GPa, which is a bulk modulus of 13.9 GPa. Each 1% of volume changes a by 0.60%, b by 0.05% and c by 0.26%, and the angles too.", "The r²SCAN+rVV10 gap changes by −2 meV when squeezed and by +1 meV when stretched, so dE/d ln V is 0.07 eV and dE/dP is −4.9 meV per GPa.", "The gap stays direct, so the least direct gap has nearly the same slope.", "A slope of under 1 eV in the volume is within the method's error, so even its sign is unsure.", "The remaining notes are on the crystal's structure and ground state.", "Its volume ends 6% smaller than in the measured structure from which it began."]}, "run_times": {"this_property": ["r²SCAN+rVV10 relaxation in a fixed cell, 9 runs (40 atoms, 96 k-points): from 17 s (2 steps) to 49 s (7 steps) on 16 vCPUs, summing to 4.8 min.", "r²SCAN+rVV10 single point with band energies, 3 runs (40 atoms, 24 k-points, bands at 52 k-points): 14 to 16 s each on 16 vCPUs (AMD EPYC), summing to 45 s.", "Together these used 89 vCPU-minutes."]}}